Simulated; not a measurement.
{"formula": "La2(HPO3)3", "space_group": "Pnma", "property": "relaxed structure and formation energy", "method": {"name": "r²SCAN", "program": "dft", "known_error": "On oxides and halides in our tests, it missed measured formation enthalpies by 0.07 eV per atom and volumes by 1% on average. Its competing phases and elements may have used any of our builds. Put on one zero, their energies agreed within 0.13 meV per atom in nine of ten, but about one magnetic run in fifty ended in another state."}, "notes": ["The hull is built from a list of measured and predicted phases of these elements, in the same method. Most of those were relaxed by a learned potential and then loosely by DFT, which in a few left the potential's cell as it was.", "A label such as H1 counts that element's sites, in the structure's order.", "Our list of phases has no other structure of this formula, so none was compared.", "The gap in r²SCAN is typically 20 to 30% too narrow, by our tests."], "values": {"formation_energy_eV_per_atom": -2.485, "energy_above_hull_meV_per_atom": 38, "cohesive_energy_eV_per_atom": 5.46, "band_gap_eV": 5.36, "gap_is_direct": false, "least_direct_gap_eV": 5.37, "density_g_per_cm3": 4.0, "volume_Å3_per_atom": 12.63, "magnetic_order": "none", "dimensions_of_bonding": 3, "is_polar": false, "nearest_neighbours_Å": {"H–P": 1.39, "P–O": 1.51, "La–O": 2.43}, "neighbours": {"La": "9 O at 2.43 to 2.76 Å [1 more O at 3.26 Å]", "H1 and H2": "1 P at 1.39 to 1.41 Å", "P1 and P2": "1 H at 1.39 to 1.41 Å and 3 O at 1.51 to 1.55 Å", "O1, O3 and O5": "1 P at 1.53 Å and 2 La at 2.47 to 2.68 Å", "O2": "1 P at 1.55 Å and 3 La (1 at 2.62, 1 at 2.70 and 1 at 2.76 Å)", "O4": "1 P at 1.51 Å and 1 La at 2.43 Å"}, "lowest_mixture_of_other_formulas": [{"formula": "LaPO4", "space_group": "P2_1/c", "share_of_atoms": 0.706, "formation_energy_eV_per_atom": -3.298, "structure_is_from": "the Materials Project"}, {"formula": "PH3", "space_group": "Pnma", "share_of_atoms": 0.176, "formation_energy_eV_per_atom": -0.032, "structure_is_from": "our own calculations"}, {"formula": "H3PO4", "space_group": "P2_1/c", "share_of_atoms": 0.118, "formation_energy_eV_per_atom": -1.61, "structure_is_from": "the Materials Project"}], "energy_above_that_mixture_meV_per_atom": 38}, "measured": ["Measured at 295 K: a = 8.305 Å, b = 14.579 Å and c = 7.059 Å (Zeitschrift für Kristallographie - New Crystal Structures 220, 533, 2005; COD 8102927). The relaxed volume is 0.5% larger. In the measured cell, the relaxed fractional coordinates put every atom but H within 0.04 Å of its measured place, and every H within 0.20 Å. A measured place of H is often rough, above all where it was found with X-rays, which hardly see H and put it too near the atom that it is bonded to.", "Measured: volume 12.57 Å³/atom (295 K, diffraction)."], "structure": {"cell": {"a": 8.31, "b": 14.621, "c": 7.071}, "sites": [["La", "8d", 0.1999, 0.0731, 0.1513], ["H", "4c", 0.3787, 0.25, 0.5584], ["H", "8d", 0.1075, 0.1854, 0.732], ["P", "4c", 0.4662, 0.25, 0.3882], ["P", "8d", 0.0495, 0.1023, 0.6639], ["O", "4c", 0.1468, 0.25, 0.0709], ["O", "8d", 0.0667, 0.0316, 0.8266], ["O", "8d", 0.0733, 0.6606, 0.7872], ["O", "8d", 0.1253, 0.6128, 0.3888], ["O", "8d", 0.1622, 0.0716, 0.5042]], "relaxed_in": "r²SCAN", "before_relaxation": {"source": "a measured one from the Crystallography Open Database", "space_group": "Pnma", "cell": {"a": 8.305, "b": 14.579, "c": 7.059}, "sites": [["La", "8d", 0.1983, 0.0727, 0.1525], ["H", "4c", 0.4, 0.25, 0.548], ["H", "8d", 0.093, 0.179, 0.736], ["P", "4c", 0.4632, 0.25, 0.3877], ["P", "8d", 0.0495, 0.1028, 0.6642], ["O", "4c", 0.143, 0.25, 0.0686], ["O", "8d", 0.0667, 0.0323, 0.8274], ["O", "8d", 0.0746, 0.6608, 0.7873], ["O", "8d", 0.1252, 0.6115, 0.3882], ["O", "8d", 0.1622, 0.0725, 0.5061]]}}, "notes_on_the_results": {"notes": ["DFT reaches this structure both by itself and after a learned potential has taken the relaxation's first steps. No distortion of lower symmetry was looked for, except any that an order of spins or orbitals brings, so the crystal may be unstable against one.", "Through its 9 O, La shares edges with 5 La and 2 P, and corners with 1 La and 5 P. Through its 1 H and 3 O, P1 shares edges with 2 La, and corners with 2 La. Through its 1 H and 3 O, P2 shares an edge with 1 La, and corners with 4 La.", "The formation energy is relative to double hcp La, H₂ molecules, black P (measured enthalpies usually start from red P or else from white P, which lies higher) and O₂ molecules.", "The relaxed crystal is itself among the listed phases, one from the Materials Project, and the Materials Project or the COD lists a sample in its space group.", "No moments survive from a start with parallel spins.", "The band gap is indirect, from a point near k = (0, 0, 0.33) to the zone-boundary point k = (0.5, 0, 0). The least direct gap lies at a point near k = (0, 0, 0.25). Here k is in the reciprocal axes of the conventional cell."]}, "run_times": {"relaxation_and_ground_state": ["The learned potential PET-MAD, first guess at the structure, which DFT may not use (68 atoms): 21 s on 4 vCPUs (AMD EPYC).", "r²SCAN single point, 3 runs (68 atoms): from 18 s to 26 s (both of those: 12 k-points, spin-polarised) on 16 vCPUs (AMD EPYC), summing to 66 s.", "r²SCAN relaxation, 2 runs (68 atoms, 6 steps): 19 s (8 k-points) and 21 s (12 k-points) on 16 vCPUs (AMD EPYC).", "r²SCAN single point with band energies, 2 runs (68 atoms, 12 k-points): 19 s (bands at 13 k-points) and 32 s (bands at 23 k-points) on 16 vCPUs (AMD EPYC).", "Together these used 43 vCPU-minutes."]}}